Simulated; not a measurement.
{"formula": "K4V2O5S2", "space_group": "C2/m", "property": "electric field gradients and quadrupole couplings", "method": {"name": "r²SCAN", "program": "dft", "known_error": "In our tests on 74 crystals, 83 quadrupole couplings of various elements lay typically 10% from the measured ones, and within 25% four times in five, though small ones can be far off."}, "notes": ["The gradients are for atoms at rest. Vzz is the tensor's principal value of largest size. A coupling is the size of eQVzz/h, for the isotope's tabulated quadrupole moment Q (Stone, IAEA, INDC(NDS)-0833, 2021). A site's number counts its element's sites in the structure's order.", "The remaining notes are on the crystal's structure and ground state.", "The gap in r²SCAN is typically 20 to 30% too narrow, by our tests."], "structure": {"cell": {"a": 12.017, "b": 6.153, "c": 7.562, "beta": 105.25}, "sites": [["K", "2a", 0, 0, 0], ["K", "2c", 0, 0, 0.5], ["K", "4i", 0.2951, 0, 0.3183], ["V", "4i", 0.3841, 0, 0.7928], ["O", "2b", 0, 0.5, 0], ["O", "8j", 0.1049, 0.278, 0.3273], ["S", "4i", 0.2157, 0, 0.8463]], "relaxed_in": "r²SCAN", "starting_structure": "a calculated one, made by putting other elements into a structure from the Materials Project or the Crystallography Open Database and relaxing it with the learned potential PET-OMat"}, "values": {"sites": {"K1": {"Vzz_1e21_V_per_m2": -0.88, "asymmetry": 0.49, "isotope": "39K", "quadrupole_coupling_size_MHz": 1.28, "highest_NQR_line_MHz": 0.666}, "K2": {"Vzz_1e21_V_per_m2": -1.77, "asymmetry": 0.57, "isotope": "39K", "quadrupole_coupling_size_MHz": 2.58, "highest_NQR_line_MHz": 1.36}, "K3": {"Vzz_1e21_V_per_m2": 1.47, "asymmetry": 0.77, "isotope": "39K", "quadrupole_coupling_size_MHz": 2.14, "highest_NQR_line_MHz": 1.17}, "V": {"Vzz_1e21_V_per_m2": -3.42, "asymmetry": 0.39, "Vzz_axis": "along b", "isotope": "51V", "quadrupole_coupling_size_MHz": 4.31, "highest_NQR_line_MHz": 0.908}, "O1": {"Vzz_1e21_V_per_m2": 3.94, "asymmetry": 0.55, "isotope": "17O", "quadrupole_coupling_size_MHz": 2.44, "highest_NQR_line_MHz": 0.695}, "O2": {"Vzz_1e21_V_per_m2": -1.86, "asymmetry": 0.66, "isotope": "17O", "quadrupole_coupling_size_MHz": 1.15, "highest_NQR_line_MHz": 0.323}, "S": {"Vzz_1e21_V_per_m2": -4.5, "asymmetry": 0.78, "isotope": "33S", "quadrupole_coupling_size_MHz": 7.55, "highest_NQR_line_MHz": 4.14}}}, "ground_state": {"method": "r²SCAN", "program": "dft", "energy_above_hull_meV_per_atom": 10, "magnetic_order": "none"}, "notes_on_the_results": {"notes": ["By Löwdin's projections, V's d orbitals hold 3.41 electrons, and dxy + dx²−y² − (dxz + dyz)/2 − dz² is −0.06, with z along the axis of Vzz. These counts move charge from anions to cations, so they compare only between sites with like neighbours, and to about 0.03 electron. A positive imbalance makes Vzz more positive, but uneven p orbitals, which aren't counted, often outweigh it."]}, "run_times": {"this_property": ["r²SCAN single point with electric field gradients (13 atoms, 144 k-points): 21 s on 4 vCPUs (Intel Xeon).", "r²SCAN single point (13 atoms, 144 k-points): 25 s on 4 vCPUs (Intel Xeon).", "Together these used 3.1 vCPU-minutes."]}}